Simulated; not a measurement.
{"formula": "CuHgSeBr", "space_group": "Pmma", "property": "point defect", "of": {"defect": "Se vacancy"}, "method": {"name": "r²SCAN+rVV10 supercell at one k-point, searched from several starting structures in PBEsol, corrected for its size, and set against HSE06's band edges", "program": "VASP 6.6.1, with our DFT code for the band edges and the permittivity, and pydefect 0.10.1 for the correction", "known_error": "Seven anion vacancies' levels were 0.6 eV from measured ones on average; formation energies were 0.5 eV off for Schottky and Frenkel pairs, nearly all in halides, and a like calculation of neutral oxygen vacancies was 0.8 eV off."}, "notes": ["Charges from +2 to −2 were calculated, in a supercell of 48 atoms whose images lie 9.6 Å apart. There, at one mean-value k-point, away from Γ, VASP relaxed 13 defect structures with PBEsol, and then, with r²SCAN+rVV10, the best at each charge that the defect held. A relaxation stops, often at its first step in the second functional, once it is predicted to gain under 4 meV more in the first or 8 meV in the second, and that gain is counted. One that runs out of steps may have up to 50 meV left. The size correction (after Kumagai and Oba) uses a static permittivity of 9.1 to 13.5 by axis.", "The remaining notes are on the crystal's structure and ground state.", "r²SCAN binds monovalent Cu in halides too weakly against divalent Cu and the metal, by 0.3 to 0.5 eV for each Cu atom in our tests against measurement. So it makes the real CuCl, CuBr and CuI unstable, and halides with less Cu too stable.", "r²SCAN+rVV10 puts Cu's and Ag's filled d levels too high, so such a compound's gap is typically 0.6 to 1.1 eV too narrow, and can close."], "caution": "Some of these results are doubtful; see the notes after them.", "structure": {"cell": {"a": 9.883, "b": 4.264, "c": 9.631}, "sites": [["Cu", "4i", 0.1109, 0, 0.279], ["Hg", "2b", 0, 0.5, 0], ["Hg", "2f", 0.25, 0.5, 0.7152], ["Se", "4j", -0.004, 0.5, 0.7399], ["Br", "2e", 0.25, 0, 0.0486], ["Br", "2e", 0.25, 0, 0.4878]], "relaxed_in": "r²SCAN+rVV10", "starting_structure": "a measured one from the Crystallography Open Database"}, "values": {"host_band_gap_eV": 1.82, "stable_charges": [0, -2], "further_charges_may_be_stable": true, "transition_levels": [{"charges": "0/-2", "above_valence_band_eV": 1.56, "below_conduction_band_eV": 0.26}], "formation_energy_with_fermi_level_at_valence_band_top_eV": {"0": 0.96, "-1": 2.75, "-2": 4.08}, "formation_energy_with_fermi_level_in_mid_gap_eV": 0.96, "growth_for_these_energies": {"chemical_potentials_from_elements_at_0_K_eV": {"Se": -0.41}, "in_equilibrium_with": ["the phases into which the crystal would decompose, in its place", "solid Cu₃Br₄ from OQMD", "solid HgBr from the Materials Project", "solid Cu₃Se₂ from the Materials Project", "solid Hg₃Se₂Br₂ from the Materials Project"]}, "capture_of_a_carrier": {"charge_before": -2, "captures": "hole", "zero_phonon_line_eV": 1.34, "relaxation_energy_eV": 0.2, "mean_phonon_energy_meV": 12, "huang_rhys_factor": null, "classical_barrier_to_nonradiative_capture_eV": 1.61, "emission_peak_if_radiative_eV": 1.14, "emission_width_at_300_K_eV": 0.24}}, "ground_state": {"method": "r²SCAN+rVV10", "program": "our DFT code", "energy_above_hull_meV_per_atom": 23, "magnetic_order": "none"}, "notes_on_the_results": {"notes": ["Aligned by the mean electrostatic potential, HSE06's valence-band top lies 0.74 eV below r²SCAN+rVV10's, and its conduction-band bottom 0.21 eV above r²SCAN+rVV10's, whose gap is 0.86 eV with the supercell's settings. These values leave out spin–orbit coupling, which hardly changes the ground state's gap. Unless it is said below, a deep level stays put while those edges move, so its depth changes by that edge's shift.", "The level (0/−2) takes more than one electron at once (negative U), and there the charge −1 lies 0.22 eV higher.", "At a charge of 0, its 2 nearest Cu (at first 2.39 Å away) move by up to 0.7 Å outwards and 0.5 Å inwards, and its 2 nearest Hg (at first 2.51 Å away) move about 0.55 Å inwards. At a charge of −2, one Hg atom nearby moves 2.1 Å, into the empty site, and then has 2 Cu at 2.59 to 2.74 Å and 1 Hg at 2.84 Å, while one other Hg atom moves 1.2 Å.", "By these energies the crystal can't form from Br₂ at 1000 K and 1 bar (−1.08 eV for Br), so, of the growths that its competing phases allow, the one that needs the least of that gas is taken, whether or not it is the best. These energies put the crystal 23 meV per atom above its competing phases of other formulas, which is within the functional's error, so it is taken as level with them, which narrows the chemical potentials' range or fixes them.", "At a charge of −2 the defect can capture a hole from the valence-band top, which frees 1.34 eV. The atoms then move, by 29.9 amu^½ Å in mass-weighted distance, and give 0.20 eV to phonons, so the emission peaks at 1.14 eV. Of that relaxation, 0.04 eV is the correction for the cell's size, mostly for the ions' polarisation beyond it. The motion and its forces are only those within the cell. By the forces that set off that motion, the phonons' mean energy is 12 meV, and so the Huang–Rhys factor is 16. That makes the band 0.12 eV wide at half its height in the cold, and 0.24 eV at 300 K. The two states' parabolas cross 1.6 eV up, which is the classical barrier to capture without light. Any error in HSE06's gap passes into these energies. This capture is at the level (−1/−2), 1.34 eV above the valence-band top and 0.48 eV below the conduction-band bottom. That isn't among the levels above, since the state at a charge of −1 misses being stable by 0.22 eV where it comes nearest. In that state, with one unpaired electron and 60% of the atoms' spin on two Hg, one Se and one Cu, one Hg atom nearby moves 1.0 Å towards the site, and then has 1 Cu at 2.64 Å, 1 Hg at 2.91 Å, 1 Se at 2.92 Å and 1 Br at 2.99 Å, while one other Hg atom moves 0.6 Å towards the site. Stiff modes rule the phonons' mean energy, and far softer ones the atoms' motion, so that Huang–Rhys factor can't be trusted. In our tests in GaN, this method's emission peaks were 0.15 to 0.9 eV too low.", "That near the conduction-band bottom, and at so high a charge, (0/−2) may not lie in the gap at all, given the error of the correction for the cell's size.", "With the Fermi level at the valence-band top, Br on Se's site and a distant vacancy of Br together cost 0.5 eV less, so there this vacancy may turn into such a pair.", "At a charge of −2 it has in effect become Hg on Se's site beside a vacancy of Hg. No barrier to that change was calculated, so a plain vacancy may persist, with other levels. Only the nearest neighbours are listed, so longer bonds may be left out."]}, "run_times": {"this_property": ["Our DFT code, r²SCAN single point, 2 runs (16 atoms): 16 s (24 k-points) and 31 s (108 k-points) on 4 vCPUs (AMD EPYC).", "Our DFT code, r²SCAN single point with band energies (16 atoms, 72 k-points, bands at 81 k-points): 34 s on 16 vCPUs (AMD EPYC).", "Our DFT code, r²SCAN single point with band energies (16 atoms, 72 k-points, bands at 4 k-points): 26 s on 4 vCPUs (AMD EPYC).", "Our DFT code, HSE06 single point with band energies (16 atoms, 63 k-points, bands at 2 k-points): 2.1 min on 32 vCPUs (AMD EPYC).", "Our DFT code, r²SCAN single point with band energies (16 atoms, 63 k-points, bands at 4 k-points): 15 s on 4 vCPUs (AMD EPYC).", "Our DFT code, r²SCAN DFPT Γ-point phonons, permittivity and Born charges with their ground state (16 atoms, 72 k-points, further k-points of its own for the field's response): 3.1 min on 16 vCPUs (AMD EPYC).", "pydefect, finite-size charge corrections, 13 runs: 2 to 3 s each on 4 vCPUs (AMD EPYC), summing to 31 s.", "Its runs, timed or not, include those on the perfect crystal, and any on an element, but not those behind its hull of competing phases."]}}